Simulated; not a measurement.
{"formula": "KCuNiF6", "space_group": "Ima2", "property": "magnetic ground state among collinear orders", "method": {"name": "r²SCAN+U (U = 2.4 eV on Ni)", "program": "dft", "known_error": "On oxides and halides with a U in our tests, it told rightly whether a magnet has a net moment or is an antiferromagnet in 158 of 184, missed measured ordered moments by 0.3 μB on average, and gave an order to 10 of 11 that really have none. Its competing phases and elements may have used any of our builds. Put on one zero, their energies agreed within 0.13 meV per atom in nine of ten, but about one magnetic run in fifty ended in another state."}, "notes": ["The moments are spins alone, and a site's is that within a sphere whose radius is about 0.4 of its atom's shortest bond.", "A label such as F1 counts that element's sites, in the structure's order."], "caution": "Some of these results are doubtful; see the notes after them.", "values": {"magnetic_order": "antiferromagnetic", "kind_of_order_is_decided_in_this_method": true, "net_moment_μB_per_formula_unit": 0.0, "site_moments_μB": {"Cu": [1.16, -1.16], "Ni": [1.7, -1.7], "F1": [0.05, -0.05], "F4": [0.13, -0.13], "F3": [0.1, -0.1]}, "list_of_orders": [{"order": "Cu opposed to Ni (spins opposed in none of the Ni–Ni pairs at 3.52 Å, all of the Cu–Ni pairs at 3.55 Å, none of the Cu–Cu pairs at 3.59 Å and none at 6.13 Å)", "energy_meV_per_magnetic_atom": -63}, {"order": "the ground state's order (spins opposed in none of the Ni–Ni pairs at 3.52 Å, half of the Cu–Ni pairs at 3.55 Å, all of the Cu–Cu pairs at 3.59 Å and none at 6.13 Å)", "energy_meV_per_magnetic_atom": -58}, {"order": "spins opposed in half of the Ni–Ni pairs at 3.52 Å, 3/4 of the Cu–Ni pairs at 3.55 Å, half of the Cu–Cu pairs at 3.59 Å and half at 6.13 Å", "energy_meV_per_magnetic_atom": -57}, {"order": "spins opposed in all of the Ni–Ni pairs at 3.52 Å, half of the Cu–Ni pairs at 3.55 Å, all of the Cu–Cu pairs at 3.59 Å and all at 6.13 Å", "energy_meV_per_magnetic_atom": -57}, {"order": "parallel spins", "energy_meV_per_magnetic_atom": 0}]}, "structure": {"cell": {"a": 7.151, "b": 10.053, "c": 7.195}, "sites": [["K", "4b", 0.25, 0.1473, 0], ["Cu", "4b", 0.25, 0.7494, 0.3365], ["Ni", "4a", 0, 0, 0.5846], ["F", "4b", 0.25, 0.0837, 0.5932], ["F", "4b", 0.25, 0.6904, 0.5881], ["F", "8c", 0.0598, 0.6279, 0.8871], ["F", "8c", 0.0609, 0.6223, 0.295]], "relaxed_in": "r²SCAN+U (U = 2.4 eV on Ni)", "starting_structure": "a calculated one from the Alexandria database"}, "ground_state": {"method": "r²SCAN+U", "program": "dft", "energy_above_hull_meV_per_atom": 5}, "notes_on_the_results": {"notes": ["By their coarse meshes of k-points, the list's energies can be several meV off.", "The crystal's relaxation began in space group Imma with 18 atoms in the primitive cell, and didn't keep that symmetry.", "Spins are opposed in half of the Cu–Ni pairs at 3.57 Å and in none of the Ni–Ni pairs at 3.58 Å. The spins form (001) layers 1.8 Å apart, two up and two down. The pairs that F bridges at over 140° are Cu–F–Cu at 3.60 Å (143°), all opposed.", "This is the lowest state found from 12 collinear starts. The list's distances and energies, per Cu or Ni atom, are from rougher runs with fewer k-points, on the structure relaxed from parallel spins. With the two compared states relaxed and with the full k-points, this state lies 77 meV per Cu or Ni atom below parallel spins. The order that is lowest in the list ends 6.1 meV per Cu or Ni atom above this one. The list leaves out further states, from −57 up. In the list, the states at −63 and 0 are metals.", "By our own fit to the orders' energies, the couplings compete. So a non-collinear order, which this search leaves out, may be lower on the undistorted crystal, although this order's distortion can make up for that.", "The crystal has moments on Cu, which has no U, and in our tests on such compounds the gap in r²SCAN+U was typically a third of HSE06's."]}}